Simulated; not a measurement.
{"series": "Permittivity and gap: rutile TiO₂, as a (101) film strained towards the lattice of WO₂", "what_changes": "the share of the misfit", "about": "These values are gathered from the members' own records, and the series may have further members that aren't given here. A pair of members is compared in the methods that have both. The methods disagree on it if two put it in opposite orders, each by more than any stated margin, and it's otherwise too close to tell if one is within that margin. Signs are counted likewise. A percentage is null where the mean size is within the margin. Agreement between methods doesn't show that they're right.", "quantities": [{"quantity": "1000 over the static permittivity normal to the film", "methods_and_checks": ["DFT in VASP at 0 K, in small ordered cells, from structures that the learned potential PET-MAD proposed. Each functional has its own relaxations. A ferroelectric cell's permittivity is that of one frozen domain. So a dopant or strain that makes it more polar can lower it here, and yet raise it at room temperature, by bringing the Curie point nearer. No such permittivity has a check against measurements. Of the checks against measurements that bear on such cells, r²SCAN+rVV10 passed 1 and missed 3, as the members' records say. Undoped rutile TiO₂ is much too soft here. Its permittivity in r²SCAN+rVV10 is about 270 along a and 440 along c, against a measured 90 and 167 at room temperature, and 115 and 251 at 4 K (Samara and Peercy). So it probably turns polar too readily with strain or dopants. In PBEsol even the stress-free crystal distorts, by its vibration at (½, ½, ¼), which the real one doesn't."], "members": [{"member": "0%", "note": "Its own record lists a doubt.", "r²SCAN+rVV10": 2.6, "PBEsol": 1.4, "LDA": 3.4}, {"member": "25%", "note": "Its own record lists a doubt.", "r²SCAN+rVV10": 3.1, "PBEsol": 2.5, "LDA": 2.2}, {"member": "50%", "note": "Its own record lists a doubt.", "r²SCAN+rVV10": 4.7, "PBEsol": 4.1, "LDA": 3.3}, {"member": "100%", "r²SCAN+rVV10": 9.9, "PBEsol": 9.8, "LDA": 9.0}], "agreement": {"margin": 0.3, "all methods": {"on_each_member's_sign": {"agree": 4, "disagree": 0}, "on_each_pair's_order": {"agree": 4, "disagree": 1, "too_close_to_tell": 1}}, "PBEsol against r²SCAN+rVV10": {"on_each_member's_sign": {"agree": 4, "disagree": 0}, "on_each_pair's_order": {"agree": 6, "disagree": 0}, "mean_difference": -0.625, "mean_absolute_difference_as_percent_of_the_mean_size": 12.3, "mean_absolute_difference_in_changes_between_members_as_percent_of_their_mean_size": 14.0}, "LDA against r²SCAN+rVV10": {"on_each_member's_sign": {"agree": 4, "disagree": 0}, "on_each_pair's_order": {"agree": 4, "disagree": 1, "too_close_to_tell": 1}, "mean_difference": -0.6, "mean_absolute_difference_as_percent_of_the_mean_size": 19.7, "mean_absolute_difference_in_changes_between_members_as_percent_of_their_mean_size": 28.1}}}, {"quantity": "1000 over the mean static permittivity", "methods_and_checks": ["DFT in VASP at 0 K, in small ordered cells, from structures that the learned potential PET-MAD proposed. Each functional has its own relaxations. A ferroelectric cell's permittivity is that of one frozen domain. So a dopant or strain that makes it more polar can lower it here, and yet raise it at room temperature, by bringing the Curie point nearer. No such permittivity has a check against measurements. Of the checks against measurements that bear on such cells, r²SCAN+rVV10 passed 1 and missed 3, as the members' records say. Undoped rutile TiO₂ is much too soft here. Its permittivity in r²SCAN+rVV10 is about 270 along a and 440 along c, against a measured 90 and 167 at room temperature, and 115 and 251 at 4 K (Samara and Peercy). So it probably turns polar too readily with strain or dopants. In PBEsol even the stress-free crystal distorts, by its vibration at (½, ½, ¼), which the real one doesn't."], "members": [{"member": "0%", "note": "Its own record lists a doubt.", "r²SCAN+rVV10": 3.1, "PBEsol": 2.1, "LDA": 4.1}, {"member": "25%", "note": "Its own record lists a doubt.", "r²SCAN+rVV10": 3.1, "PBEsol": 3.0, "LDA": 1.9}, {"member": "50%", "note": "Its own record lists a doubt.", "r²SCAN+rVV10": 4.5, "PBEsol": 4.5, "LDA": 3.1}, {"member": "100%", "r²SCAN+rVV10": 9.3, "PBEsol": 10.2, "LDA": 8.6}], "agreement": {"margin": 0.3, "all methods": {"on_each_member's_sign": {"agree": 4, "disagree": 0}, "on_each_pair's_order": {"agree": 4, "disagree": 2}}, "PBEsol against r²SCAN+rVV10": {"on_each_member's_sign": {"agree": 4, "disagree": 0}, "on_each_pair's_order": {"agree": 5, "disagree": 0, "too_close_to_tell": 1}, "mean_difference": -0.05, "mean_absolute_difference_as_percent_of_the_mean_size": 10.0, "mean_absolute_difference_in_changes_between_members_as_percent_of_their_mean_size": 29.0}, "LDA against r²SCAN+rVV10": {"on_each_member's_sign": {"agree": 4, "disagree": 0}, "on_each_pair's_order": {"agree": 4, "disagree": 1, "too_close_to_tell": 1}, "mean_difference": -0.575, "mean_absolute_difference_as_percent_of_the_mean_size": 21.5, "mean_absolute_difference_in_changes_between_members_as_percent_of_their_mean_size": 38.5}}}, {"quantity": "the permittivity between fields of ±1 MV/cm normal to the film", "methods_and_checks": ["DFT in VASP at 0 K, in small ordered cells, from structures that the learned potential PET-MAD proposed. Each functional has its own relaxations. Of the checks against measurements that bear on such cells, r²SCAN+rVV10 passed none and missed 1, as the members' records say."], "members": [{"member": "0%", "note": "Its own record lists a doubt.", "r²SCAN+rVV10": 273.0, "PBEsol": 366.0, "LDA": 238.0}, {"member": "25%", "note": "Its own record lists a doubt.", "r²SCAN+rVV10": 317.0, "PBEsol": 409.0, "LDA": 282.0}, {"member": "50%", "note": "Its own record lists a doubt.", "r²SCAN+rVV10": 320.0, "PBEsol": 435.0, "LDA": 337.0}, {"member": "100%", "r²SCAN+rVV10": 103.0, "PBEsol": 104.0, "LDA": 113.0}], "agreement": {"margin": 9.6, "all methods": {"on_each_member's_sign": {"agree": 4, "disagree": 0}, "on_each_pair's_order": {"agree": 5, "disagree": 0, "too_close_to_tell": 1}}, "PBEsol against r²SCAN+rVV10": {"on_each_member's_sign": {"agree": 4, "disagree": 0}, "on_each_pair's_order": {"agree": 5, "disagree": 0, "too_close_to_tell": 1}, "mean_difference": 75.2, "mean_absolute_difference_as_percent_of_the_mean_size": 29.7, "mean_absolute_difference_in_changes_between_members_as_percent_of_their_mean_size": 49.4}, "LDA against r²SCAN+rVV10": {"on_each_member's_sign": {"agree": 4, "disagree": 0}, "on_each_pair's_order": {"agree": 5, "disagree": 0, "too_close_to_tell": 1}, "mean_difference": -10.8, "mean_absolute_difference_as_percent_of_the_mean_size": 9.6, "mean_absolute_difference_in_changes_between_members_as_percent_of_their_mean_size": 28.9}}}, {"quantity": "the gap, in eV", "methods_and_checks": ["DFT in VASP at 0 K, in small ordered cells, from structures that the learned potential PET-MAD proposed. Each functional has its own relaxations, but for the hybrids and any G₀W₀, which are on the r²SCAN+rVV10 structures. Of the checks against measurements that bear on such cells, HSE06 passed 1 and missed none, as the members' records say."], "members": [{"member": "0%", "note": "Its own record lists a doubt.", "r²SCAN+rVV10": 2.21, "PBEsol": 1.87, "LDA": 1.84, "HSE06": 3.4, "dielectric-dependent hybrid": 3.0}, {"member": "25%", "note": "Its own record lists a doubt.", "r²SCAN+rVV10": 2.24, "PBEsol": 1.92, "LDA": 1.86, "HSE06": 3.42, "dielectric-dependent hybrid": 3.05}, {"member": "50%", "note": "Its own record lists a doubt.", "r²SCAN+rVV10": 2.31, "PBEsol": 1.99, "LDA": 1.92, "HSE06": 3.49, "dielectric-dependent hybrid": 3.16}, {"member": "100%", "r²SCAN+rVV10": 2.53, "PBEsol": 2.22, "LDA": 2.14, "HSE06": 3.71, "dielectric-dependent hybrid": 3.48}], "agreement": {"margin": 0.02, "all methods": {"on_each_member's_sign": {"agree": 4, "disagree": 0}, "on_each_pair's_order": {"agree": 5, "disagree": 0, "too_close_to_tell": 1}}, "PBEsol against r²SCAN+rVV10": {"on_each_member's_sign": {"agree": 4, "disagree": 0}, "on_each_pair's_order": {"agree": 6, "disagree": 0}, "mean_difference": -0.322, "mean_absolute_difference_as_percent_of_the_mean_size": 13.9, "mean_absolute_difference_in_changes_between_members_as_percent_of_their_mean_size": 8.7}, "LDA against r²SCAN+rVV10": {"on_each_member's_sign": {"agree": 4, "disagree": 0}, "on_each_pair's_order": {"agree": 5, "disagree": 0, "too_close_to_tell": 1}, "mean_difference": -0.382, "mean_absolute_difference_as_percent_of_the_mean_size": 16.5, "mean_absolute_difference_in_changes_between_members_as_percent_of_their_mean_size": 6.8}, "HSE06 against r²SCAN+rVV10": {"on_each_member's_sign": {"agree": 4, "disagree": 0}, "on_each_pair's_order": {"agree": 5, "disagree": 0, "too_close_to_tell": 1}, "mean_difference": 1.18, "mean_absolute_difference_as_percent_of_the_mean_size": 50.9, "mean_absolute_difference_in_changes_between_members_as_percent_of_their_mean_size": 2.9}, "dielectric-dependent hybrid against r²SCAN+rVV10": {"on_each_member's_sign": {"agree": 4, "disagree": 0}, "on_each_pair's_order": {"agree": 6, "disagree": 0}, "mean_difference": 0.85, "mean_absolute_difference_as_percent_of_the_mean_size": 36.6, "mean_absolute_difference_in_changes_between_members_as_percent_of_their_mean_size": 50.5}}}]}